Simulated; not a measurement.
{"material": "amorphous PYO₄ on InGaAs₂", "family": "amorphous insulators on silicon, germanium and other cubic channels", "design": {"channel": "InGaAs2", "host": "P", "guest": "Y", "share": 0.5, "nitrogen": 0}, "what": "one periodic stack of amorphous PYO₄ and InGaAs₂(001), with two interfaces", "formula": "Ga24In24Y24As40O108P24", "method": "A stack is periodic, with two abrupt interfaces on InGaAs₂(001), and has no native oxide, interlayer, hydrogen or fixed charge. Both of the channel's faces end in Ga and In. The insulator has just enough extra anions to take the electrons of the faces' cut bonds. The channel is an unstrained, ordered cell of eight atoms, and not a random alloy. The insulator was melted and quenched between the faces by the learned potential PET-MAD, with every mass set to 25 u, under restraints that keep the channel whole, its back bonds free of anions, the anions apart and the film unpolarised. Then r²SCAN relaxed it for up to about eight steps at one k-point, with the channel's inner planes held, and lined up the two sides by the potentials at their atoms. The insulator's edges are medians over 6 cells of the glass alone, which PET-MAD quenched and r²SCAN relaxed. They are from PBE0 with 1/ε∞ of exact exchange, in one snapshot of PET-MAD's zero-point and 300 K vibrations. The channel's edges are HSE06's at r²SCAN's lattice, with the valence edge raised as spin–orbit coupling raises r²SCAN's. The code is our DFT code, but for the channel's lattice and spin–orbit shift and the glass's ε∞, which are VASP's.", "check_against_measurements": {"summary": "This method failed its check, against internal photoemission from one group on 12 channels and photoemission from seven groups on silicon. Between channels, a change in the insulator's conduction edge over the channel's valence edge was 0.68 eV off (root mean square), where 0.5 was allowed and predicting no change gives 0.70. A change of insulator was 0.69 eV off for electrons, against 0.64, and 0.87 for holes, against 0.92. Without silica, both were about twice as far off as predicting no change. Against internal photoemission, the conduction edges of insulators other than silica lay 0.5 eV too low on silicon, on average, and 0.5 eV too high on germanium. Barriers for holes were 0.7 eV too high on average, and Al₂O₃'s and HfO₂'s on silicon 0.9 to 2.3 eV too high. Nine of the alloy channels weren't compared, SiGe among them. The channel's gap, which the barrier for electrons subtracts, is unchecked, as are the density, the permittivity and the bonds.", "properties": {}}, "caveats": ["The potential feels no long-range field, and it sets where the ions near the interface end up, and so the interface's dipole. Melting eight pairs again in r²SCAN moved their mean barriers by up to 0.7 eV, and the standard errors leave that out.", "A stack has a gap if r²SCAN gives it over 0.3 eV at its one k-point. The others are averaged in, and the mean is unsound if they are the majority.", "By our own rule, a cell is partly crystallised if its cations' strongest Bragg peak is over half a perfect crystal's. Glassy ones have 0.15 to 0.4 of it, and some lie between.", "The hybrid's gaps of these glasses can miss those of real films by about 2 eV either way. Silica's is 9.9 eV against a measured 8.9 (Afanas'ev and Stesmans, 2000)."], "this_stack": {"electron_barrier_ev": 4.004, "hole_barrier_ev": 3.548, "r2scan_gap_at_one_k_point_ev": 1.264}, "mean_of_all_stacks": {"electron_barrier_ev": 4.321, "hole_barrier_ev": 3.231, "percent_with_a_gap": 100.0}, "partly_crystallised": false, "strongest_bragg_peak_of_the_cations": 0.161, "mean_atom_of_the_channel_faces": {"bonds_to_insulator_anions": 2.438, "bonds_to_insulator_cations": 0.0, "bonds_along_the_face": 0.0, "share_with_under_four_bonds": 0.0}, "largest_force_left_ev_angstrom": 0.036, "quench_ps": 13.8, "structure_from_learned_potential": {"lattice_angstrom": [[11.782, 0.0, 0.0], [0.0, 11.782, 0.0], [0.0, 0.0, 32.907]], "sites_fractional": [["Ga", 0.9876, 0.0017, 0.4319], ["In", 0.2685, 0.2657, 0.4525], ["Ga", 0.9884, 0.508, 0.4354], ["In", 0.255, 0.7809, 0.4557], ["Ga", 0.5624, 0.0611, 0.4446], ["In", 0.7753, 0.2779, 0.4362], ["Ga", 0.4761, 0.4777, 0.4387], ["In", 0.775, 0.804, 0.465], ["As", 0.1222, 0.3762, 0.4029], ["As", 0.3956, 0.1361, 0.4043], ["As", 0.1206, 0.873, 0.4008], ["As", 0.3667, 0.6315, 0.4065], ["As", 0.6156, 0.3817, 0.3963], ["As", 0.8816, 0.1351, 0.3915], ["As", 0.6235, 0.8826, 0.4106], ["As", 0.8755, 0.6559, 0.404], ["Ga", 0.0093, 0.2573, 0.3552], ["In", 0.2576, 0.006, 0.359], ["Ga", 0.0019, 0.7516, 0.3568], ["In", 0.2496, 0.5029, 0.3573], ["Ga", 0.5015, 0.2527, 0.3558], ["In", 0.7447, 0.9941, 0.3566], ["Ga", 0.4965, 0.7497, 0.3614], ["In", 0.7577, 0.5144, 0.358], ["As", 0.1151, 0.125, 0.3133], ["As", 0.385, 0.375, 0.3133], ["As", 0.1151, 0.625, 0.3133], ["As", 0.385, 0.875, 0.3133], ["As", 0.6151, 0.125, 0.3133], ["As", 0.885, 0.375, 0.3133], ["As", 0.6151, 0.625, 0.3133], ["As", 0.885, 0.875, 0.3133], ["Ga", 0.0, 0.0, 0.2685], ["In", 0.25, 0.25, 0.2685], ["Ga", 0.0, 0.5, 0.2685], ["In", 0.25, 0.75, 0.2685], ["Ga", 0.5, 0.0, 0.2685], ["In", 0.75, 0.25, 0.2685], ["Ga", 0.5, 0.5, 0.2685], ["In", 0.75, 0.75, 0.2685], ["As", 0.1151, 0.375, 0.2238], ["As", 0.385, 0.125, 0.2238], ["As", 0.1151, 0.875, 0.2238], ["As", 0.385, 0.625, 0.2238], ["As", 0.6151, 0.375, 0.2238], ["As", 0.885, 0.125, 0.2238], ["As", 0.6151, 0.875, 0.2238], ["As", 0.885, 0.625, 0.2238], ["Ga", 0.0, 0.25, 0.179], ["In", 0.25, 0.0, 0.179], ["Ga", 0.0, 0.75, 0.179], ["In", 0.25, 0.5, 0.179], ["Ga", 0.5, 0.25, 0.179], ["In", 0.75, 0.0, 0.179], ["Ga", 0.5, 0.75, 0.179], ["In", 0.75, 0.5, 0.179], ["As", 0.1151, 0.125, 0.1343], ["As", 0.385, 0.375, 0.1343], ["As", 0.1151, 0.625, 0.1343], ["As", 0.385, 0.875, 0.1343], ["As", 0.6151, 0.125, 0.1343], ["As", 0.885, 0.375, 0.1343], ["As", 0.6151, 0.625, 0.1343], ["As", 0.885, 0.875, 0.1343], ["Ga", 0.001, 0.0015, 0.0901], ["In", 0.2439, 0.2561, 0.0892], ["Ga", 0.0087, 0.4988, 0.0905], ["In", 0.2589, 0.7411, 0.0889], ["Ga", 0.5028, 0.0001, 0.0912], ["In", 0.7554, 0.2437, 0.0862], ["Ga", 0.5105, 0.495, 0.0886], ["In", 0.7544, 0.7455, 0.0889], ["As", 0.0992, 0.3683, 0.0446], ["As", 0.3795, 0.1174, 0.0497], ["As", 0.1313, 0.8879, 0.0508], ["As", 0.3968, 0.6147, 0.0427], ["As", 0.6222, 0.3713, 0.0399], ["As", 0.887, 0.1085, 0.0395], ["As", 0.6228, 0.8795, 0.0454], ["As", 0.9028, 0.6298, 0.0444], ["Ga", 0.9952, 0.1881, 0.9815], ["In", 0.2559, 0.9983, 0.9966], ["Ga", 0.0329, 0.7615, 0.0052], ["In", 0.2516, 0.4794, 0.0054], ["Ga", 0.482, 0.2408, 0.0047], ["In", 0.7788, 0.9536, 0.9928], ["Ga", 0.48, 0.7804, 0.0064], ["In", 0.778, 0.4963, 0.9999], ["Y", 0.3631, 0.6343, 0.7797], ["O", 0.2785, 0.9769, 0.7199], ["O", 0.1766, 0.786, 0.5122], ["Y", 0.1481, 0.6085, 0.5352], ["O", 0.6719, 0.1578, 0.4713], ["O", 0.3846, 0.8079, 0.7966], ["O", 0.4128, 0.9623, 0.6591], ["Y", 0.4593, 0.0392, 0.5983], ["O", 0.9932, 0.5324, 0.7156], ["O", 0.9983, 0.3949, 0.8983], ["O", 0.8366, 0.3755, 0.5696], ["Y", 0.183, 0.9457, 0.5484], ["O", 0.3708, 0.4083, 0.8024], ["O", 0.8873, 0.3539, 0.711], ["O", 0.3427, 0.1999, 0.8173], ["P", 0.6115, 0.0969, 0.9305], ["O", 0.6281, 0.1776, 0.8942], ["O", 0.8669, 0.7175, 0.7451], ["P", 0.4482, 0.8702, 0.83], ["O", 0.8252, 0.0007, 0.5794], ["Y", 0.1692, 0.4429, 0.8818], ["P", 0.7816, 0.7992, 0.7256], ["O", 0.2525, 0.294, 0.7558], ["Y", 0.0031, 0.3597, 0.6027], ["Y", 0.3574, 0.6309, 0.6695], ["O", 0.2585, 0.7302, 0.9219], ["O", 0.0134, 0.1624, 0.7591], ["O", 0.922, 0.3193, 0.9654], ["O", 0.4893, 0.5531, 0.8307], ["O", 0.6206, 0.1681, 0.8104], ["O", 0.0508, 0.0639, 0.5277], ["O", 0.5479, 0.7644, 0.9498], ["O", 0.4488, 0.5863, 0.6056], ["P", 0.0169, 0.9529, 0.9389], ["O", 0.7124, 0.2136, 0.5522], ["O", 0.4949, 0.958, 0.7297], ["O", 0.041, 0.4644, 0.5539], ["O", 0.0266, 0.8888, 0.7449], ["Y", 0.5426, 0.2789, 0.5193], ["O", 0.1924, 0.6892, 0.9962], ["O", 0.7531, 0.8856, 0.7596], ["P", 0.7446, 0.2953, 0.5875], ["Y", 0.6353, 0.042, 0.7647], ["O", 0.0464, 0.6187, 0.8675], ["O", 0.6948, 0.5312, 0.7375], ["O", 0.6912, 0.6523, 0.9061], ["O", 0.0911, 0.6643, 0.5954], ["Y", 0.4026, 0.8587, 0.9165], ["Y", 0.8846, 0.4844, 0.5173], ["O", 0.2091, 0.5936, 0.8206], ["O", 0.3432, 0.3084, 0.9792], ["O", 0.8668, 0.5111, 0.9427], ["P", 0.2579, 0.2265, 0.9545], ["O", 0.9754, 0.8921, 0.9005], ["Y", 0.8571, 0.4701, 0.7709], ["O", 0.3845, 0.9301, 0.5467], ["O", 0.5312, 0.1706, 0.6412], ["O", 0.0827, 0.1137, 0.4543], ["Y", 0.4846, 0.1222, 0.8512], ["O", 0.9144, 0.4697, 0.6467], ["O", 0.2758, 0.0263, 0.4938], ["Y", 0.6647, 0.6452, 0.8393], ["Y", 0.8987, 0.7137, 0.9024], ["O", 0.3786, 0.8761, 0.9818], ["O", 0.729, 0.8936, 0.5248], ["O", 0.1827, 0.1398, 0.668], ["Y", 0.8173, 0.0763, 0.5167], ["O", 0.5367, 0.957, 0.8145], ["Y", 0.2599, 0.3205, 0.6908], ["P", 0.614, 0.6302, 0.7378], ["P", 0.1213, 0.7592, 0.6249], ["O", 0.6286, 0.1684, 0.7081], ["O", 0.4178, 0.3604, 0.4709], ["O", 0.092, 0.1958, 0.6011], ["O", 0.2856, 0.2626, 0.6237], ["O", 0.6183, 0.9443, 0.5874], ["O", 0.6679, 0.4466, 0.5129], ["O", 0.0108, 0.5548, 0.7949], ["O", 0.1789, 0.3376, 0.8261], ["O", 0.1575, 0.2485, 0.504], ["O", 0.794, 0.341, 0.9044], ["P", 0.9688, 0.4351, 0.6866], ["O", 0.3563, 0.4517, 0.8783], ["P", 0.6356, 0.5704, 0.5055], ["O", 0.4541, 0.4341, 0.5533], ["O", 0.5268, 0.3478, 0.852], ["O", 0.9396, 0.2168, 0.4994], ["O", 0.0424, 0.7636, 0.6629], ["O", 0.4798, 0.3237, 0.6877], ["O", 0.8087, 0.2356, 0.6224], ["P", 0.0834, 0.6305, 0.8229], ["O", 0.2521, 0.6559, 0.7269], ["O", 0.7456, 0.4814, 0.8226], ["O", 0.7204, 0.0332, 0.9408], ["P", 0.9009, 0.1562, 0.7825], ["O", 0.4066, 0.8689, 0.4721], ["O", 0.9774, 0.0778, 0.9401], ["O", 0.7466, 0.6407, 0.5046], ["O", 0.0502, 0.7006, 0.9463], ["O", 0.8988, 0.0589, 0.8134], ["O", 0.5577, 0.6184, 0.5412], ["O", 0.8272, 0.749, 0.8428], ["O", 0.0707, 0.7512, 0.8052], ["O", 0.4595, 0.2057, 0.5673], ["O", 0.2569, 0.0615, 0.5994], ["P", 0.1787, 0.6678, 0.9499], ["O", 0.196, 0.537, 0.9444], ["O", 0.5682, 0.5863, 0.4665], ["Y", 0.454, 0.3498, 0.6154], ["P", 0.3898, 0.9686, 0.5017], ["Y", 0.0928, 0.0372, 0.7179], ["P", 0.7332, 0.9028, 0.5725], ["Y", 0.9173, 0.8689, 0.8016], ["O", 0.8079, 0.1253, 0.7501], ["O", 0.3396, 0.6071, 0.5384], ["Y", 0.7135, 0.3031, 0.8464], ["O", 0.6406, 0.36, 0.6011], ["O", 0.4913, 0.0523, 0.4963], ["O", 0.7842, 0.804, 0.5955], ["O", 0.323, 0.4626, 0.6592], ["O", 0.5189, 0.0151, 0.9141], ["Y", 0.9143, 0.9076, 0.635], ["O", 0.0283, 0.5756, 0.4842], ["P", 0.8965, 0.3897, 0.9259], ["O", 0.2163, 0.2897, 0.9181], ["O", 0.4957, 0.6104, 0.7189], ["O", 0.0764, 0.3662, 0.674], ["O", 0.3676, 0.945, 0.8562], ["P", 0.4397, 0.4398, 0.8444], ["O", 0.4118, 0.1369, 0.7045], ["O", 0.156, 0.1935, 0.9834], ["O", 0.8661, 0.2744, 0.8], ["O", 0.8825, 0.9501, 0.4692], ["P", 0.0601, 0.1639, 0.4973], ["O", 0.5925, 0.6835, 0.7792], ["O", 0.652, 0.611, 0.9806], ["P", 0.2789, 0.3014, 0.8009], ["O", 0.1443, 0.9428, 0.9465], ["P", 0.4431, 0.5626, 0.5605], ["O", 0.0885, 0.8742, 0.6031], ["P", 0.2014, 0.1609, 0.6221], ["Y", 0.0694, 0.71, 0.7313], ["Y", 0.8257, 0.1848, 0.6869], ["O", 0.9526, 0.8913, 0.9761], ["P", 0.5192, 0.2011, 0.686], ["O", 0.8148, 0.8569, 0.6868], ["P", 0.6646, 0.7018, 0.9481], ["O", 0.5059, 0.7862, 0.8599], ["O", 0.2457, 0.7535, 0.6366], ["O", 0.7656, 0.783, 0.9558], ["O", 0.8697, 0.4153, 0.4571], ["P", 0.3965, 0.9947, 0.7034], ["O", 0.32, 0.1148, 0.9472], ["O", 0.6707, 0.7308, 0.7118], ["O", 0.9475, 0.057, 0.673], ["O", 0.5713, 0.1631, 0.9682]]}, "structure_after_r2scan": {"lattice_angstrom": [[11.782, 0.0, 0.0], [0.0, 11.782, 0.0], [0.0, 0.0, 32.907]], "sites_fractional": [["Ga", 0.9825, 0.9987, 0.432], ["In", 0.2632, 0.2583, 0.4537], ["Ga", 0.9856, 0.5001, 0.4352], ["In", 0.2477, 0.7701, 0.4558], ["Ga", 0.5578, 0.0537, 0.4457], ["In", 0.7692, 0.2694, 0.4373], ["Ga", 0.4715, 0.4709, 0.4403], ["In", 0.7758, 0.7947, 0.4648], ["As", 0.1209, 0.37, 0.4033], ["As", 0.3938, 0.1337, 0.4049], ["As", 0.1179, 0.8707, 0.4015], ["As", 0.3655, 0.6263, 0.4073], ["As", 0.612, 0.3769, 0.3976], ["As", 0.8771, 0.1311, 0.3912], ["As", 0.6208, 0.8764, 0.4118], ["As", 0.8757, 0.6517, 0.4045], ["Ga", 0.0066, 0.2544, 0.3555], ["In", 0.2557, 0.0039, 0.3597], ["Ga", 0.0004, 0.7506, 0.3569], ["In", 0.2471, 0.4997, 0.3576], ["Ga", 0.499, 0.2504, 0.3559], ["In", 0.7396, 0.9889, 0.357], ["Ga", 0.4956, 0.7481, 0.3618], ["In", 0.7539, 0.5106, 0.3589], ["As", 0.1151, 0.125, 0.3133], ["As", 0.385, 0.375, 0.3133], ["As", 0.1151, 0.625, 0.3133], ["As", 0.385, 0.875, 0.3133], ["As", 0.6151, 0.125, 0.3133], ["As", 0.885, 0.375, 0.3133], ["As", 0.6151, 0.625, 0.3133], ["As", 0.885, 0.875, 0.3133], ["Ga", 0.0, 0.0, 0.2685], ["In", 0.25, 0.25, 0.2685], ["Ga", 0.0, 0.5, 0.2685], ["In", 0.25, 0.75, 0.2685], ["Ga", 0.5, 0.0, 0.2685], ["In", 0.75, 0.25, 0.2685], ["Ga", 0.5, 0.5, 0.2685], ["In", 0.75, 0.75, 0.2685], ["As", 0.1151, 0.375, 0.2238], ["As", 0.385, 0.125, 0.2238], ["As", 0.1151, 0.875, 0.2238], ["As", 0.385, 0.625, 0.2238], ["As", 0.6151, 0.375, 0.2238], ["As", 0.885, 0.125, 0.2238], ["As", 0.6151, 0.875, 0.2238], ["As", 0.885, 0.625, 0.2238], ["Ga", 0.0, 0.25, 0.179], ["In", 0.25, 0.0, 0.179], ["Ga", 0.0, 0.75, 0.179], ["In", 0.25, 0.5, 0.179], ["Ga", 0.5, 0.25, 0.179], ["In", 0.75, 0.0, 0.179], ["Ga", 0.5, 0.75, 0.179], ["In", 0.75, 0.5, 0.179], ["As", 0.1151, 0.125, 0.1343], ["As", 0.385, 0.375, 0.1343], ["As", 0.1151, 0.625, 0.1343], ["As", 0.385, 0.875, 0.1343], ["As", 0.6151, 0.125, 0.1343], ["As", 0.885, 0.375, 0.1343], ["As", 0.6151, 0.625, 0.1343], ["As", 0.885, 0.875, 0.1343], ["Ga", 0.9994, 0.001, 0.0903], ["In", 0.2428, 0.2558, 0.0893], ["Ga", 0.0068, 0.4986, 0.0906], ["In", 0.2588, 0.7394, 0.0892], ["Ga", 0.5017, 0.0003, 0.0913], ["In", 0.7535, 0.2431, 0.0863], ["Ga", 0.5099, 0.4931, 0.0884], ["In", 0.7525, 0.7454, 0.0891], ["As", 0.0912, 0.3621, 0.0456], ["As", 0.3709, 0.1091, 0.0502], ["As", 0.125, 0.8807, 0.0514], ["As", 0.3913, 0.6084, 0.0428], ["As", 0.6136, 0.3631, 0.0396], ["As", 0.8773, 0.101, 0.0408], ["As", 0.6144, 0.8745, 0.0461], ["As", 0.8951, 0.6233, 0.0447], ["Ga", 0.9832, 0.1776, 0.983], ["In", 0.2445, 0.9892, 0.9966], ["Ga", 0.0245, 0.7519, 0.0067], ["In", 0.2417, 0.4738, 0.0063], ["Ga", 0.4698, 0.2322, 0.0047], ["In", 0.7695, 0.9424, 0.994], ["Ga", 0.4707, 0.7743, 0.0074], ["In", 0.7691, 0.487, 0.001], ["Y", 0.347, 0.6048, 0.7811], ["O", 0.2679, 0.9526, 0.7176], ["O", 0.1699, 0.7736, 0.5127], ["Y", 0.1469, 0.5932, 0.5346], ["O", 0.6665, 0.1496, 0.4734], ["O", 0.3692, 0.7786, 0.7984], ["O", 0.4022, 0.9469, 0.6566], ["Y", 0.45, 0.0263, 0.5966], ["O", 0.984, 0.511, 0.7222], ["O", 0.9789, 0.382, 0.8973], ["O", 0.8284, 0.3708, 0.5725], ["Y", 0.1713, 0.9353, 0.5476], ["O", 0.3571, 0.3888, 0.8041], ["O", 0.8785, 0.3334, 0.7121], ["O", 0.3323, 0.1773, 0.8146], ["P", 0.5937, 0.0819, 0.931], ["O", 0.6159, 0.1533, 0.8928], ["O", 0.8575, 0.7025, 0.7427], ["P", 0.4337, 0.8459, 0.8302], ["O", 0.8162, 0.9856, 0.5796], ["Y", 0.1524, 0.424, 0.8822], ["P", 0.7659, 0.7779, 0.7239], ["O", 0.2377, 0.2811, 0.7562], ["Y", 0.9947, 0.3549, 0.6055], ["Y", 0.3522, 0.6149, 0.6703], ["O", 0.2441, 0.717, 0.9228], ["O", 0.9966, 0.1406, 0.7573], ["O", 0.9106, 0.3081, 0.9659], ["O", 0.4761, 0.5307, 0.8342], ["O", 0.6065, 0.1434, 0.8101], ["O", 0.0404, 0.0583, 0.5278], ["O", 0.5381, 0.755, 0.9515], ["O", 0.4422, 0.5804, 0.6066], ["P", 0.0032, 0.942, 0.9408], ["O", 0.7093, 0.2047, 0.5542], ["O", 0.4834, 0.931, 0.7271], ["O", 0.0358, 0.4545, 0.5559], ["O", 0.0216, 0.8689, 0.7444], ["Y", 0.5379, 0.268, 0.5194], ["O", 0.1797, 0.6735, 0.9967], ["O", 0.7361, 0.8627, 0.7582], ["P", 0.7397, 0.2859, 0.5897], ["Y", 0.6193, 0.0192, 0.7637], ["O", 0.0374, 0.6121, 0.8697], ["O", 0.6856, 0.5059, 0.7393], ["O", 0.6785, 0.6415, 0.9077], ["O", 0.0964, 0.6497, 0.5955], ["Y", 0.3897, 0.8407, 0.9172], ["Y", 0.8829, 0.4674, 0.5173], ["O", 0.191, 0.5643, 0.8215], ["O", 0.3275, 0.3004, 0.9808], ["O", 0.8506, 0.4971, 0.9426], ["P", 0.2422, 0.2168, 0.9572], ["O", 0.9581, 0.8799, 0.9034], ["Y", 0.8439, 0.4376, 0.7744], ["O", 0.3717, 0.9206, 0.5456], ["O", 0.5183, 0.1541, 0.6419], ["O", 0.0732, 0.1141, 0.4552], ["Y", 0.47, 0.0988, 0.8503], ["O", 0.908, 0.4634, 0.6513], ["O", 0.2646, 0.0195, 0.4934], ["Y", 0.6532, 0.621, 0.8413], ["Y", 0.8864, 0.7013, 0.903], ["O", 0.3667, 0.866, 0.9824], ["O", 0.7237, 0.882, 0.5237], ["O", 0.1734, 0.1263, 0.668], ["Y", 0.8145, 0.0675, 0.5178], ["O", 0.5191, 0.933, 0.813], ["Y", 0.2517, 0.3066, 0.6911], ["P", 0.6041, 0.6041, 0.7395], ["P", 0.1153, 0.7454, 0.6255], ["O", 0.6167, 0.1492, 0.7083], ["O", 0.4127, 0.3533, 0.4723], ["O", 0.0802, 0.1885, 0.6025], ["O", 0.276, 0.2503, 0.6238], ["O", 0.6087, 0.9313, 0.5856], ["O", 0.6631, 0.4311, 0.5129], ["O", 0.9893, 0.5067, 0.8063], ["O", 0.1689, 0.3106, 0.8285], ["O", 0.151, 0.2433, 0.5058], ["O", 0.7765, 0.3229, 0.9064], ["P", 0.9601, 0.42, 0.6904], ["O", 0.3414, 0.4269, 0.8804], ["P", 0.6342, 0.5567, 0.5069], ["O", 0.4511, 0.4228, 0.5559], ["O", 0.5106, 0.3224, 0.8532], ["O", 0.9324, 0.2161, 0.5018], ["O", 0.0274, 0.7441, 0.6612], ["O", 0.4655, 0.3033, 0.6898], ["O", 0.807, 0.2256, 0.6239], ["P", 0.0645, 0.5995, 0.8242], ["O", 0.2427, 0.6304, 0.7275], ["O", 0.7286, 0.4551, 0.8247], ["O", 0.6998, 0.0169, 0.9432], ["P", 0.8863, 0.1294, 0.7819], ["O", 0.3966, 0.8634, 0.471], ["O", 0.9629, 0.0669, 0.9421], ["O", 0.7461, 0.6243, 0.5061], ["O", 0.0356, 0.689, 0.9478], ["O", 0.8884, 0.0301, 0.8116], ["O", 0.5592, 0.6029, 0.5438], ["O", 0.8159, 0.7258, 0.8424], ["O", 0.0476, 0.7099, 0.7997], ["O", 0.4545, 0.1947, 0.5678], ["O", 0.244, 0.0512, 0.5985], ["P", 0.1634, 0.654, 0.9502], ["O", 0.1798, 0.5236, 0.9444], ["O", 0.5639, 0.577, 0.4689], ["Y", 0.4471, 0.3336, 0.6163], ["P", 0.3788, 0.9616, 0.5008], ["Y", 0.0842, 0.0181, 0.7171], ["P", 0.7237, 0.8887, 0.5712], ["Y", 0.9026, 0.8404, 0.7985], ["O", 0.7921, 0.1015, 0.7499], ["O", 0.3402, 0.5959, 0.5382], ["Y", 0.6985, 0.2777, 0.8477], ["O", 0.6347, 0.3452, 0.605], ["O", 0.4806, 0.0454, 0.4967], ["O", 0.7724, 0.7886, 0.5941], ["O", 0.3164, 0.4477, 0.6593], ["O", 0.4988, 0.0012, 0.9157], ["Y", 0.9022, 0.8858, 0.6345], ["O", 0.0265, 0.5607, 0.4849], ["P", 0.8799, 0.3752, 0.9261], ["O", 0.1911, 0.2789, 0.9222], ["O", 0.485, 0.5829, 0.7215], ["O", 0.0685, 0.3544, 0.6767], ["O", 0.3538, 0.9222, 0.8562], ["P", 0.4256, 0.4168, 0.8466], ["O", 0.4016, 0.1141, 0.7054], ["O", 0.1444, 0.1782, 0.9873], ["O", 0.8512, 0.2454, 0.8012], ["O", 0.8794, 0.9441, 0.4698], ["P", 0.0522, 0.1612, 0.4984], ["O", 0.5851, 0.6591, 0.7807], ["O", 0.6424, 0.6016, 0.9826], ["P", 0.2664, 0.2809, 0.8012], ["O", 0.131, 0.9319, 0.9472], ["P", 0.4413, 0.5519, 0.5618], ["O", 0.0816, 0.8595, 0.6036], ["P", 0.1903, 0.1502, 0.622], ["Y", 0.0629, 0.6933, 0.7283], ["Y", 0.819, 0.1642, 0.6873], ["O", 0.9432, 0.8831, 0.9794], ["P", 0.5066, 0.1816, 0.6868], ["O", 0.7942, 0.8377, 0.685], ["P", 0.6542, 0.6915, 0.9498], ["O", 0.4947, 0.7666, 0.8608], ["O", 0.2348, 0.7434, 0.6424], ["O", 0.7558, 0.7717, 0.9573], ["O", 0.8662, 0.4075, 0.4558], ["P", 0.3858, 0.9728, 0.7013], ["O", 0.3067, 0.1077, 0.9483], ["O", 0.6581, 0.7033, 0.7119], ["O", 0.9373, 0.0335, 0.673], ["O", 0.5552, 0.1591, 0.966]]}, "definitions": "The barrier for holes is the channel's valence edge less the insulator's, and that for electrons is the insulator's conduction edge less the channel's. By our own rule, the glass's valence edge passes over one filled level for every 20 anions, which in oxides usually puts it 0.2 to 0.7 eV under the highest, and with nitrogen can put it further. Its conduction edge passes over up to as many empty levels that are spread over fewer than ten atoms.", "run_times": ["r²SCAN and HSE06 on the channel's crystal in our DFT code (8 atoms): 279 s on 16 vCPUs (AMD EPYC).", "melt, quench and vibrations of the glass with PET-MAD, 6 runs (102 atoms): 1,425 to 1,885 s each on 4 vCPUs (Intel Xeon).", "r²SCAN relaxation of the glass in our DFT code, 6 runs (102 atoms): 264 to 601 s each on 16 vCPUs (AMD EPYC, Intel Xeon).", "levels of the glass in our DFT code, once with HSE06 and twice with dielectric-dependent PBE0, 6 runs (102 atoms): 169 to 308 s each on 16 vCPUs (AMD EPYC).", "melt and quench of the insulator on the channel with PET-MAD, 10 runs (244 atoms): 565 to 1,454 s each on 16 vCPUs (AMD EPYC, Intel Xeon).", "r²SCAN relaxation of the stack in our DFT code, 10 runs (244 atoms): 265 to 715 s each on 16 vCPUs (AMD EPYC, Intel Xeon)."]}